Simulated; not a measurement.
{"formula": "CdZnTe2", "space_group": "Cm", "property": "point defect", "of": {"defect": "F on Te's site", "site": ["Te", "2a", 0.0501, 0, 0.6985]}, "method": {"name": "r²SCAN+rVV10 supercell at one k-point, searched from several starting structures in PBEsol, corrected for its size, and set against HSE06's band edges", "program": "VASP 6.6.1, with our DFT code for the band edges and the permittivity, and pydefect 0.10.1 for the correction"}, "notes": ["Charges from +1 to −1 were calculated, in a supercell of 48 atoms whose images lie 10.6 Å apart. There, at one mean-value k-point, away from Γ, VASP relaxed 13 defect structures with PBEsol, and then, with r²SCAN+rVV10, the best at each charge that the defect held. A relaxation stops, often at its first step in the second functional, once it is predicted to gain under 4 meV more in the first or 8 meV in the second, and that gain is counted. One that runs out of steps may have up to 50 meV left. The size correction (after Kumagai and Oba) uses a static permittivity of 10.0 to 10.6 by axis. Of three sites it is on the one that is lowest at a charge of +1, by 0.01 and 0.23 eV in PBEsol. Its other charges were started only there, and on another site its levels may differ. Of the four sites that Te has, only three were calculated.", "F₂ is taken as no richer than at 1000 K and 1 bar, and all else is at 0 K.", "Only the nearest neighbours are listed, so longer bonds may be left out.", "The remaining notes are on the crystal's structure and ground state.", "The gap in r²SCAN+rVV10 is typically 20 to 30% too narrow, by our tests.", "With spin–orbit coupling a gap in r²SCAN+rVV10 is usually too narrow, so it needn't be nearer the real one than the gap without."], "values": {"host_band_gap_eV": 1.84, "stable_charges": [1, -1], "transition_levels": [{"charges": "+1/-1", "above_valence_band_eV": 0.97, "below_conduction_band_eV": 0.87}], "formation_energy_with_fermi_level_at_valence_band_top_eV": {"+1": 0.65, "0": 1.93, "-1": 2.59}, "formation_energy_with_fermi_level_in_mid_gap_eV": 1.57, "growth_for_these_energies": {"favours_the_defect": "most", "chemical_potentials_from_elements_at_0_K_eV": {"F": -3.91, "Te": -1.03}, "in_equilibrium_with": ["the phases into which the crystal would decompose, in its place", "elemental Cd", "solid CdTe from the Materials Project", "solid ZnTe from the Materials Project", "solid ZnF₂ from the Materials Project"]}, "capture_of_a_carrier": {"charge_before": 0, "captures": "electron", "zero_phonon_line_eV": 1.18, "relaxation_energy_eV": 0.98, "mean_phonon_energy_meV": 13, "huang_rhys_factor": 73.5, "classical_barrier_to_nonradiative_capture_eV": 0.01, "emission_peak_if_radiative_eV": null, "emission_width_at_300_K_eV": null}}, "structure": {"cell": {"a": 16.469, "b": 4.433, "c": 7.714, "beta": 117.39}, "sites": [["Cd", "2a", 0, 0, 0], ["Cd", "2a", 0.2414, 0, 0.9093], ["Zn", "2a", 0.4921, 0, 0.4873], ["Zn", "2a", 0.7496, 0, 0.4172], ["Te", "2a", 0.0501, 0, 0.6985], ["Te", "2a", 0.3097, 0, 0.3185], ["Te", "2a", 0.5676, 0, 0.248], ["Te", "2a", 0.8088, 0, 0.7966]], "relaxed_in": "r²SCAN+rVV10", "starting_structure": "a calculated one from the Alexandria database"}, "ground_state": {"method": "r²SCAN+rVV10", "program": "our DFT code", "energy_above_hull_meV_per_atom": 19, "magnetic_order": "none"}, "notes_on_the_results": {"notes": ["Aligned by the mean electrostatic potential, HSE06's valence-band top lies 0.23 eV below r²SCAN+rVV10's, and its conduction-band bottom 0.20 eV above r²SCAN+rVV10's, whose gap is 1.41 eV with the supercell's settings. These values leave out spin–orbit coupling, which narrows the ground state's gap by 0.25 eV. Unless it is said below, a deep level stays put while those edges move, so its depth changes by that edge's shift.", "The level (+1/−1) takes more than one electron at once (negative U), and there the charge 0 lies 0.31 eV higher.", "At a charge of +1, it has 2 Cd at 2.20 Å, where Te had 2 Zn at 2.65 Å and 2 Cd at 2.80 Å (of which 2 Zn are now 3.52 to 3.97 Å away), and lies 0.9 Å off the site. At a charge of −1, it has 2 Zn at 2.03 Å, where Te had 2 Zn at 2.65 Å and 2 Cd at 2.80 Å (of which 2 Cd are now 3.19 Å away), and lies 1.3 Å off the site, and 2 Cd atoms have moved 0.8 Å towards the defect's site.", "These energies put the crystal 19 meV per atom above its competing phases of other formulas, which is within the functional's error, so it is taken as level with them, which narrows the chemical potentials' range or fixes them.", "At a charge of 0 the defect can capture an electron from the conduction-band bottom, which frees 1.18 eV. The atoms then move, by 10.6 amu^½ Å in mass-weighted distance, and give 0.98 eV to phonons, so the emission peaks at 0.19 eV. Of that relaxation, 0.06 eV is the correction for the cell's size, mostly for the ions' polarisation beyond it. The motion and its forces are only those within the cell. By the forces that set off that motion, the phonons' mean energy is 13 meV, and so the Huang–Rhys factor is 73. That makes the band 0.27 eV wide at half its height in the cold, and 0.54 eV at 300 K. The two states' parabolas cross 0.01 eV up, which is the classical barrier to capture without light. Any error in HSE06's gap passes into these energies. This capture is at the level (0/−1), 0.66 eV above the valence-band top and 1.18 eV below the conduction-band bottom. That isn't among the levels above, since the state at a charge of 0 misses being stable by 0.31 eV where it comes nearest. In that state, with one unpaired electron and 61% of the atoms' spin on two Cd, one Te and one F, it has 1 Zn at 1.96 Å and 2 Cd at 2.48 Å, where Te had 2 Zn at 2.65 Å and 2 Cd at 2.80 Å (of which 1 Zn is now 3.83 Å away), and lies 0.8 Å off the site. Stiff modes rule the phonons' mean energy, so the Huang–Rhys factor is a lower bound. By these energies so much of what the capture frees goes to phonons that it would hardly give light, so its peak and width are only for information. In our tests in GaN, this method's emission peaks were 0.15 to 0.9 eV too low.", "The remaining notes are on the crystal's structure and ground state.", "Another structure of this formula, one from the Materials Project in space group I-42d, lies 15 meV per atom below the crystal."], "on_the_method": {"known_error": "Twenty donors' levels were 0.15 eV from measured ones on average, but the seven deeper than 0.1 eV were 0.4 off and the worst 1.4; formation energies were 0.5 eV off for Schottky and Frenkel pairs, nearly all in halides, and a like calculation of neutral oxygen vacancies was 0.8 eV off."}}, "run_times": {"this_property": ["Our DFT code, r²SCAN single point, 2 runs (8 atoms): 11 s (45 k-points) and 26 s (160 k-points) on 4 vCPUs (AMD EPYC).", "Our DFT code, r²SCAN single point with band energies, 2 runs (8 atoms, 45 k-points): 12 s (bands at 5 k-points) and 32 s (bands at 92 k-points) on 4 vCPUs (AMD EPYC).", "Our DFT code, HSE06 single point (8 atoms, 72 k-points): 2.5 min on 16 vCPUs (AMD EPYC).", "Our DFT code, r²SCAN single point with band energies (8 atoms, 80 k-points, bands at 4 k-points): 19 s on 4 vCPUs (AMD EPYC).", "Our DFT code, r²SCAN DFPT Γ-point phonons, permittivity and Born charges with their ground state (8 atoms, 96 k-points, 450-point k-mesh for the density and further k-points of its own for the field's response): 2.1 min on 16 vCPUs (AMD EPYC).", "pydefect, finite-size charge corrections, 16 runs: 2 to 4 s each on 4 vCPUs (AMD EPYC), summing to 45 s.", "Its runs, timed or not, include those on the perfect crystal, and any on an element, but not those behind its hull of competing phases."]}}